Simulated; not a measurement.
{"series": "Permittivity and gap: rutile TiO₂ with 2 Ga for Ti and 1 O vacancy in 8 formula units, in the lowest arrangement found, as a (hkl) film at +2% biaxial strain", "what_changes": "the film's plane", "about": "These values are gathered from the members' own records, and the series may have further members that aren't given here. A pair of members is compared in the methods that have both. The methods disagree on it if two put it in opposite orders, each by more than any stated margin, and it's otherwise too close to tell if one is within that margin. Signs are counted likewise. A percentage is null where the mean size is within the margin. Agreement between methods doesn't show that they're right.", "quantities": [{"quantity": "1000 over the static permittivity normal to the film", "methods_and_checks": ["DFT in VASP at 0 K, in small ordered cells, from structures that the learned potential PET-MAD proposed. Each functional has its own relaxations. A ferroelectric cell's permittivity is that of one frozen domain. So a dopant or strain that makes it more polar can lower it here, and yet raise it at room temperature, by bringing the Curie point nearer. No such permittivity has a check against measurements. Of the checks against measurements that bear on such cells, r²SCAN+rVV10 passed 1 and missed 4, as the members' records say. It missed the check of changes with doping and alloying. A doped cell is one arrangement in one shape of cell, either of which can decide the sign of a change. Undoped rutile TiO₂ is much too soft here. Its permittivity in r²SCAN+rVV10 is about 270 along a and 440 along c, against a measured 90 and 167 at room temperature, and 115 and 251 at 4 K (Samara and Peercy). So it probably turns polar too readily with strain or dopants. In PBEsol even the stress-free crystal distorts, by its vibration at (½, ½, ¼), which the real one doesn't."], "members": [{"member": "(001)", "note": "As the cell repeats, its added Ga atoms form endless rows of sites under 4.7 Å apart. By formal charges, its ions' shifts give a polarisation in µC/cm² of 11.5 in r²SCAN+rVV10, 12.1 in PBEsol and 11 in the LDA. Its own record lists a doubt.", "r²SCAN+rVV10": 19.3, "PBEsol": 18.2, "LDA": 19.0}, {"member": "(110)", "note": "As the cell repeats, its added Ga atoms form endless rows of sites under 4.7 Å apart. By formal charges, its ions' shifts give a polarisation in µC/cm² of 14.1 in r²SCAN+rVV10, 15.1 in PBEsol and 14.1 in the LDA. Its own record lists a doubt.", "r²SCAN+rVV10": 18.9, "PBEsol": 16.8, "LDA": 19.6}], "agreement": {"margin": 0.4, "all methods": {"on_each_member's_sign": {"agree": 2, "disagree": 0}, "on_each_pair's_order": {"agree": 0, "disagree": 1}}, "PBEsol against r²SCAN+rVV10": {"on_each_member's_sign": {"agree": 2, "disagree": 0}, "on_each_pair's_order": {"agree": 0, "disagree": 0, "too_close_to_tell": 1}, "mean_difference": -1.6, "mean_absolute_difference_as_percent_of_the_mean_size": 8.4, "mean_absolute_difference_in_changes_between_members_as_percent_of_their_mean_size": 250.0}, "LDA against r²SCAN+rVV10": {"on_each_member's_sign": {"agree": 2, "disagree": 0}, "on_each_pair's_order": {"agree": 0, "disagree": 0, "too_close_to_tell": 1}, "mean_difference": 0.2, "mean_absolute_difference_as_percent_of_the_mean_size": 2.6, "mean_absolute_difference_in_changes_between_members_as_percent_of_their_mean_size": 250.0}}}, {"quantity": "1000 over the mean static permittivity", "methods_and_checks": ["DFT in VASP at 0 K, in small ordered cells, from structures that the learned potential PET-MAD proposed. Each functional has its own relaxations. A ferroelectric cell's permittivity is that of one frozen domain. So a dopant or strain that makes it more polar can lower it here, and yet raise it at room temperature, by bringing the Curie point nearer. No such permittivity has a check against measurements. Of the checks against measurements that bear on such cells, r²SCAN+rVV10 passed 1 and missed 4, as the members' records say. It missed the check of changes with doping and alloying. A doped cell is one arrangement in one shape of cell, either of which can decide the sign of a change. Undoped rutile TiO₂ is much too soft here. Its permittivity in r²SCAN+rVV10 is about 270 along a and 440 along c, against a measured 90 and 167 at room temperature, and 115 and 251 at 4 K (Samara and Peercy). So it probably turns polar too readily with strain or dopants. In PBEsol even the stress-free crystal distorts, by its vibration at (½, ½, ¼), which the real one doesn't."], "members": [{"member": "(001)", "note": "As the cell repeats, its added Ga atoms form endless rows of sites under 4.7 Å apart. By formal charges, its ions' shifts give a polarisation in µC/cm² of 11.5 in r²SCAN+rVV10, 12.1 in PBEsol and 11 in the LDA. Its own record lists a doubt.", "r²SCAN+rVV10": 11.1, "PBEsol": 11.5, "LDA": 5.6}, {"member": "(110)", "note": "As the cell repeats, its added Ga atoms form endless rows of sites under 4.7 Å apart. By formal charges, its ions' shifts give a polarisation in µC/cm² of 14.1 in r²SCAN+rVV10, 15.1 in PBEsol and 14.1 in the LDA. Its own record lists a doubt.", "r²SCAN+rVV10": 17.8, "PBEsol": 16.9, "LDA": 17.5}], "agreement": {"margin": 0.4, "all methods": {"on_each_member's_sign": {"agree": 2, "disagree": 0}, "on_each_pair's_order": {"agree": 1, "disagree": 0}}, "PBEsol against r²SCAN+rVV10": {"on_each_member's_sign": {"agree": 2, "disagree": 0}, "on_each_pair's_order": {"agree": 1, "disagree": 0}, "mean_difference": -0.25, "mean_absolute_difference_as_percent_of_the_mean_size": 4.5, "mean_absolute_difference_in_changes_between_members_as_percent_of_their_mean_size": 19.4}, "LDA against r²SCAN+rVV10": {"on_each_member's_sign": {"agree": 2, "disagree": 0}, "on_each_pair's_order": {"agree": 1, "disagree": 0}, "mean_difference": -2.9, "mean_absolute_difference_as_percent_of_the_mean_size": 20.1, "mean_absolute_difference_in_changes_between_members_as_percent_of_their_mean_size": 77.6}}}, {"quantity": "the permittivity between fields of ±1 MV/cm normal to the film", "methods_and_checks": ["DFT in VASP at 0 K, in small ordered cells, from structures that the learned potential PET-MAD proposed. Each functional has its own relaxations. Of the checks against measurements that bear on such cells, r²SCAN+rVV10 passed none and missed 1, as the members' records say. A doped cell is one arrangement in one shape of cell, either of which can decide the sign of a change."], "members": [{"member": "(001)", "note": "As the cell repeats, its added Ga atoms form endless rows of sites under 4.7 Å apart. Its own record lists a doubt.", "r²SCAN+rVV10": 51.5, "PBEsol": 55.1, "LDA": 52.7}, {"member": "(110)", "note": "As the cell repeats, its added Ga atoms form endless rows of sites under 4.7 Å apart. Its own record lists a doubt.", "r²SCAN+rVV10": 52.3, "PBEsol": 57.9, "LDA": 50.1}], "agreement": {"margin": 1.5, "all methods": {"on_each_member's_sign": {"agree": 2, "disagree": 0}, "on_each_pair's_order": {"agree": 0, "disagree": 1}}, "PBEsol against r²SCAN+rVV10": {"on_each_member's_sign": {"agree": 2, "disagree": 0}, "on_each_pair's_order": {"agree": 0, "disagree": 0, "too_close_to_tell": 1}, "mean_difference": 4.6, "mean_absolute_difference_as_percent_of_the_mean_size": 8.9, "mean_absolute_difference_in_changes_between_members_as_percent_of_their_mean_size": null}, "LDA against r²SCAN+rVV10": {"on_each_member's_sign": {"agree": 2, "disagree": 0}, "on_each_pair's_order": {"agree": 0, "disagree": 0, "too_close_to_tell": 1}, "mean_difference": -0.5, "mean_absolute_difference_as_percent_of_the_mean_size": 3.3, "mean_absolute_difference_in_changes_between_members_as_percent_of_their_mean_size": null}}}, {"quantity": "the gap, in eV", "methods_and_checks": ["DFT in VASP at 0 K, in small ordered cells, from structures that the learned potential PET-MAD proposed. Each functional has its own relaxations, but for the hybrids and any G₀W₀, which are on the r²SCAN+rVV10 structures. Of the checks against measurements that bear on such cells, HSE06 passed 1 and missed none, as the members' records say. A doped cell is one arrangement in one shape of cell, either of which can decide the sign of a change."], "members": [{"member": "(001)", "note": "As the cell repeats, its added Ga atoms form endless rows of sites under 4.7 Å apart. Its own record lists a doubt.", "r²SCAN+rVV10": 2.51, "PBEsol": 2.14, "LDA": 2.08, "HSE06": 3.72, "dielectric-dependent hybrid": 3.63}, {"member": "(110)", "note": "As the cell repeats, its added Ga atoms form endless rows of sites under 4.7 Å apart. Its own record lists a doubt.", "r²SCAN+rVV10": 2.5, "PBEsol": 2.12, "LDA": 2.09, "HSE06": 3.74, "dielectric-dependent hybrid": 3.64}], "agreement": {"margin": 0.02, "all methods": {"on_each_member's_sign": {"agree": 2, "disagree": 0}, "on_each_pair's_order": {"agree": 0, "disagree": 0, "too_close_to_tell": 1}}, "PBEsol against r²SCAN+rVV10": {"on_each_member's_sign": {"agree": 2, "disagree": 0}, "on_each_pair's_order": {"agree": 0, "disagree": 0, "too_close_to_tell": 1}, "mean_difference": -0.375, "mean_absolute_difference_as_percent_of_the_mean_size": 15.0, "mean_absolute_difference_in_changes_between_members_as_percent_of_their_mean_size": null}, "LDA against r²SCAN+rVV10": {"on_each_member's_sign": {"agree": 2, "disagree": 0}, "on_each_pair's_order": {"agree": 0, "disagree": 0, "too_close_to_tell": 1}, "mean_difference": -0.42, "mean_absolute_difference_as_percent_of_the_mean_size": 16.8, "mean_absolute_difference_in_changes_between_members_as_percent_of_their_mean_size": null}, "HSE06 against r²SCAN+rVV10": {"on_each_member's_sign": {"agree": 2, "disagree": 0}, "on_each_pair's_order": {"agree": 0, "disagree": 0, "too_close_to_tell": 1}, "mean_difference": 1.23, "mean_absolute_difference_as_percent_of_the_mean_size": 48.9, "mean_absolute_difference_in_changes_between_members_as_percent_of_their_mean_size": null}, "dielectric-dependent hybrid against r²SCAN+rVV10": {"on_each_member's_sign": {"agree": 2, "disagree": 0}, "on_each_pair's_order": {"agree": 0, "disagree": 0, "too_close_to_tell": 1}, "mean_difference": 1.13, "mean_absolute_difference_as_percent_of_the_mean_size": 45.1, "mean_absolute_difference_in_changes_between_members_as_percent_of_their_mean_size": null}}}]}